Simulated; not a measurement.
{"material": "amorphous Si₆₃H₁₉N₁₈ at 2.310 g/cm³", "nominal_atomic_percent": {"H": 19.0, "N": 18.0, "Si": 63.0}, "how_its_cells_were_made": "Learned potentials (NEPs) cooled 6 melts of about 114 atoms (starting temperature 3000 to 3400 K) at 6.6 to 27 K/ps, at the stated density. Of several coolings of each, the amorphous one of lowest energy was annealed by the learned potential PET-MAD. The amorphous ones were 6 from NEP89. VASP, in r²SCAN+rVV10 without spin, then relaxed each glass's atoms at 0 K. Springs hindered gas molecules from forming while it was hot. The density is an input. So fast a quench leaves far more dangling bonds than a real film has, and the composition may really crystallise or unmix.", "cell": "Number 5 of 6. One cell's values scatter about the glass's.", "atoms_in_the_cell": {"H": 22, "N": 20, "Si": 72}, "structure": {"method": "A learned potential's quench, last relaxed in r²SCAN+rVV10 by our DFT code.", "cubic_cell_side_angstrom": 11.866, "positions_angstrom": {"H": [[4.45, 4.38, 3.3], [11.03, 9.96, 5.23], [1.9, 3.31, 4.81], [9.39, 3.04, 9.07], [1.61, 8.8, 1.08], [3.84, 10.12, 1.76], [9.78, 8.96, 3.67], [5.76, 2.02, 4.84], [2.49, 9.29, 3.61], [1.18, 4.12, 2.33], [2.92, 9.41, 6.7], [10.5, 3.57, 7.01], [9.59, 8.03, 1.72], [6.11, 3.08, 11.61], [0.54, 10.08, 3.45], [5.48, 4.22, 1.3], [11.54, 8.74, 0.55], [2.71, 3.72, 8.9], [1.83, 2.41, 2.41], [8.69, 2.33, 5.45], [1.26, 5.48, 0.32], [3.84, 1.96, 5.34]], "N": [[7.61, 10.42, 8.72], [3.46, 5.93, 7.76], [5.14, 4.68, 5.78], [9.41, 6.5, 4.27], [11.25, 6.0, 2.14], [4.79, 7.49, 5.79], [9.63, 3.72, 2.55], [5.35, 9.69, 3.98], [6.97, 5.26, 3.66], [11.62, 4.73, 4.53], [2.09, 6.45, 2.57], [2.49, 5.88, 5.18], [2.81, 8.55, 4.23], [6.24, 2.59, 4.14], [7.37, 8.05, 3.06], [8.02, 5.13, 6.34], [1.09, 4.5, 7.04], [0.24, 7.47, 4.48], [1.2, 5.72, 9.56], [4.8, 7.07, 2.96]], "Si": [[7.29, 8.88, 9.55], [8.32, 1.36, 6.54], [10.35, 11.45, 5.56], [7.53, 3.54, 11.63], [7.92, 11.44, 2.99], [9.84, 8.17, 7.14], [11.73, 1.08, 4.43], [9.2, 11.08, 9.09], [2.28, 11.03, 10.72], [0.08, 11.3, 2.72], [0.97, 5.45, 1.78], [8.5, 2.62, 1.71], [3.75, 0.57, 5.91], [8.68, 6.12, 7.68], [8.46, 5.09, 4.66], [3.55, 2.52, 11.62], [6.11, 9.46, 0.38], [8.05, 11.24, 5.31], [1.43, 0.32, 6.18], [4.0, 9.53, 11.14], [2.82, 1.23, 9.63], [11.75, 3.51, 7.82], [1.32, 4.56, 5.34], [6.44, 4.55, 6.97], [3.61, 6.57, 1.73], [4.49, 8.24, 4.26], [3.97, 5.97, 6.1], [10.33, 0.54, 7.64], [8.47, 5.61, 11.8], [6.57, 9.56, 2.73], [4.73, 0.93, 8.06], [11.05, 6.24, 3.86], [8.08, 2.56, 9.63], [5.35, 6.12, 10.58], [3.61, 11.57, 2.12], [1.07, 9.5, 9.24], [10.01, 1.33, 0.51], [1.58, 2.2, 0.95], [5.01, 9.05, 9.05], [4.88, 11.42, 4.12], [6.71, 7.11, 0.31], [10.07, 8.96, 0.68], [6.02, 11.14, 9.15], [11.51, 3.22, 0.0], [4.42, 4.69, 0.35], [8.58, 0.62, 10.78], [6.6, 2.38, 7.83], [5.63, 4.22, 4.17], [11.72, 8.54, 5.79], [6.66, 1.57, 2.75], [6.49, 11.65, 11.41], [1.55, 11.77, 1.0], [2.59, 8.03, 0.24], [2.16, 4.96, 8.3], [9.9, 11.12, 1.67], [10.32, 3.54, 4.19], [10.64, 9.31, 9.04], [3.84, 7.06, 9.07], [1.51, 9.86, 6.92], [9.67, 5.82, 9.83], [8.68, 8.08, 4.17], [5.93, 8.04, 7.03], [7.92, 9.05, 6.12], [5.09, 1.08, 0.94], [6.47, 6.63, 2.66], [1.91, 7.12, 4.12], [10.25, 4.82, 1.35], [1.78, 7.33, 10.04], [9.39, 8.09, 10.47], [0.71, 1.38, 8.14], [11.68, 4.65, 9.89], [6.52, 6.26, 8.51]]}}, "density": {"method": "It's an input.", "g_per_cm3": 2.31}, "pressure": {"method": "The static pressure at that density, in r²SCAN+rVV10 by our DFT code.", "known_error": "It was within 1.5 GPa of VASP's in 19 films. It depends on the quench, and isn't a prediction of a deposited film's stress.", "gpa": 0.8}, "thermal_conductivity": {"method": "Calculated by the harmonic theory of Allen and Feldman, in r²SCAN+rVV10 without spin, by our plane-wave PAW DFT code. That relaxed the cell's atoms again at its volume, to 0.003 eV/Å, and found its force constants by perturbation theory, at 500 eV and the k-point (¼, ¼, ¼). They were interpolated to 4×4×4 wavevectors. The long-ranged forces of the Born charges are left out in this cell, where the filled and empty levels at that k-point, which may be a defect's, lie within 0.5 eV, and the levels there are smeared by 0.05 eV. A mode's diffusivity sums its couplings to the others by the heat flux, and we gave that sum's delta function a Gaussian's standard deviation of 1.3 meV, which is four spacings of the lower half of the modes. The modes have Bose–Einstein statistics, and the structure is frozen at every temperature. Anharmonicity, the long free paths of sound waves, any electrons' heat and a film's interfaces are left out.", "known_error": "It failed its check, and can read far too low. For 17 films of silicon nitride, silicon and carbon at room temperature, it gave a median 0.7 of the measured value, and 0.4 to 1.0 for eight in ten. It told them apart no better than one constant does. Hydrogenated silicon came out at a third of the measured value, and a bulk diamond-like carbon at under a tenth. Three carbon films read 0.8 to 1.5 at room temperature, and 0.4 to 0.9 at 100 K.", "cautions": ["Some of these results are doubtful; see the notes after them."], "at_300_k_w_per_m_k": 0.7, "along_x_y_and_z_at_300_k_w_per_m_k": [0.769, 0.613, 0.718], "by_temperature_w_per_m_k": {"100 K": 0.394, "150 K": 0.53, "200 K": 0.614, "250 K": 0.666, "300 K": 0.7, "400 K": 0.74, "500 K": 0.761, "600 K": 0.774}, "notes_on_the_results": {"cautions": ["In this cell, halving or doubling the Gaussian changes the value at 100 K by 11%."]}}, "run_times": ["r²SCAN+rVV10 relaxation, perturbation theory and Allen–Feldman sums in our DFT code (114 atoms): 691 s on 16 vCPUs (AMD EPYC)."]}